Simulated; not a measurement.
{"formula": "HgMn(SCN)4", "space_group": "I-4", "property": "band gap", "method": {"name": "HSE06, without phonons or spin–orbit coupling, but for the values that name the coupling", "program": "dft", "known_error": "In our tests on 44 magnetic insulators of 3d metals, HSE06 missed the measured gap, mostly an edge of absorption, by 0.7 eV on average, and was usually too wide."}, "notes": ["Whether the gap is direct is judged in the zone of the magnetic cell, which is twice as large as the crystal's primitive cell and folds its bands.", "Excitations within a partly filled d shell can absorb light far below this gap.", "That is with the moments along c, and is only an estimate, since a magnet's band edges may be other states in the two methods.", "The remaining notes are on the crystal's structure and ground state.", "r²SCAN can choose the wrong magnetic order, or give one to a crystal that really has none."], "values": {"band_gap_eV": 3.46, "gap_type": "indirect", "least_direct_gap_eV": 3.66, "band_gap_with_spin_orbit_eV": 3.46}, "structure": {"cell": {"a": 11.345, "c": 4.422}, "sites": [["Hg", "2a", 0, 0, 0], ["Mn", "2c", 0, 0.5, 0.25], ["C", "8g", 0.0785, 0.271, 0.8799], ["N", "8g", 0.0481, 0.3565, 0.0048], ["S", "8g", 0.1237, 0.1534, 0.7003]], "relaxed_in": "r²SCAN", "starting_structure": "a calculated one from the Materials Project"}, "ground_state": {"method": "r²SCAN", "program": "dft", "energy_above_hull_meV_per_atom": 260, "band_gap_eV": 2.4, "band_gap_with_spin_orbit_eV": 2.4, "magnetic_order": "antiferromagnetic"}, "notes_on_the_results": {"notes": ["Spin–orbit coupling doesn't change the gap in r²SCAN on this structure, and so is taken not to change HSE06's."]}, "run_times": {"this_property": ["HSE06 single point with band energies (28 atoms, 15 k-points, bands at 7 k-points, spin-polarised): 1.8 min on 16 vCPUs (AMD EPYC)."]}}